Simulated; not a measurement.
{"formula": "Rb2TlNpS4", "space_group": "P2/m", "property": "magnetic ordering temperature, exchange couplings and magnons", "method": {"name": "r²SCAN linear response, with a classical Monte Carlo", "program": "The DFT code and UppASD 6.0.2", "known_error": "Our tests had too few crystals with such spins to give its error."}, "notes": ["The spins are turned slightly, with all the electrons free to relax, and the energy is mapped on E = −Σ J e·e over pairs of unit vectors, so a positive J favours parallel spins.", "The response is on a k-mesh of 72 points, with 172 empty bands and a smearing of 0.05 eV.", "The Curie–Weiss temperature is much rougher than an ordering temperature, and can have the wrong sign where couplings compete.", "With the same couplings, quantum spins S would have mean-field and Curie–Weiss temperatures (S + 1)/S times as large as these classical ones.", "An element's sites are numbered as they come in the structure.", "The remaining notes are on the crystal's structure and ground state.", "A partly filled 5f shell has several states in r²SCAN, and a calculation can end in one that is up to 0.1 eV per atom above the lowest, with another gap and another ranking of the magnetic orders.", "The ground state's moments on neptunium are the spins alone, without the orbital moments that spin–orbit coupling brings. The real moments on neptunium, and their order, may be quite different, or they may vanish.", "r²SCAN puts the filled 5f levels of neptunium too high and the empty ones too low, so the real gap may be much wider than r²SCAN's.", "r²SCAN+rVV10 can choose the wrong magnetic order, or give one to a crystal that really has none."], "caution": "Some of these results are doubtful; see the notes after them.", "structure": {"cell": {"a": 7.55, "b": 4.146, "c": 7.806, "beta": 107.72}, "sites": [["Rb", "1a", 0, 0, 0], ["Rb", "1e", 0.5, 0.5, 0], ["Tl", "1f", 0, 0.5, 0.5], ["Np", "1g", 0.5, 0, 0.5], ["S", "2m", 0.2825, 0, 0.6931], ["S", "2n", 0.2958, 0.5, 0.3054]], "relaxed_in": "r²SCAN+rVV10", "starting_structure": "a calculated one from the Alexandria database"}, "values": {"neel_temperature_K": null}, "ground_state": {"method": "r²SCAN+rVV10", "program": "dft", "energy_above_hull_meV_per_atom": 70, "magnetic_order": "antiferromagnetic"}, "notes_on_the_results": {"notes": ["Because of the f moments of Np, none of the figures below is given as a value.", "In this calculation it is an insulator, with a gap of 0.49 eV. That is judged on a k-mesh, between whose points so narrow a gap may close. Its spins are Np 2.18 μB, with what they induce around them. The moment on S1 (0.16 μB) counts as induced, and not as a spin. Spin–orbit coupling is left out, and the functional describes the f moments of Np badly, so what follows may be far from the truth.", "The chief couplings in meV, each with the first atom's number of such neighbours and how their spins lie: Np–Np +4.30 (2 at 4.15 Å, parallel), −6.75 (2 at 7.55 Å, opposed), +0.96 (2 at 8.29 Å, parallel), −4.55 (4 at 8.61 Å, opposed), −0.03 (4 at 8.84 Å, opposed).", "All of one atom's couplings add up to: Np +39.7 meV. In such a sum each counts as positive where it favours this order. The model fades them out between 7 and 14 Å, and each sum is of the faded ones, though the chief couplings are given whole. In the model, parallel spins lie 29 meV per spin above this order, with the structure held.", "In the model this order is stable against every small turn, so no spiral, canting or other order lies lower.", "In a classical Monte Carlo (UppASD) it orders at 88 K, against 153 K in mean field. In one direction its order has next to no stiffness, since its layers or chains are hardly coupled or since couplings cancel, and a lone layer or chain of such spins never quite orders. So the Monte Carlo's figure is only an estimate: the temperature at which the order spreads across the finite sample that was simulated, or across one of its layers. Whether and where the real crystal orders would depend on its anisotropy and on quantum fluctuations, which are left out. The Curie–Weiss temperature is −73 K for these classical spins.", "Magnons, by UppASD's linear spin-wave theory without anisotropy: their band is 43 meV wide, and long waves travel at 31 km/s in the fastest direction and 1.4 in the slowest.", "In our tests this response put near neighbours' couplings up to about 4 meV too far in favour of the order that it started from. With couplings as weak as these, that can decide whether the order is stable, and raise its temperature and its magnons' energies and speeds."]}, "run_times": {"this_property": ["r²SCAN single point (16 atoms, 36 k-points, spin-polarised, light settings): 16 s on 16 vCPUs (Intel Xeon).", "r²SCAN single point with exchange couplings (16 atoms, 72 k-points, spin-polarised): 4.6 min on 32 vCPUs (Intel Xeon).", "UppASD, classical Heisenberg Monte Carlo temperature scan with the model's ground state and spin waves (2 spins and 42 couplings per cell, supercells of some thousands of spins): 26 s on 16 vCPUs (AMD EPYC).", "Together these used 2.6 vCPU-hours."]}}